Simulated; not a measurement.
{"formula": "KAg2ReBr8", "space_group": "P-1", "property": "effective masses", "method": {"name": "r²SCAN+rVV10 without spin–orbit coupling or phonons, as the bare bands' conductivity masses, averaged over each edge's carriers at 300 K", "program": "The DFT code and BoltzTraP2 26.3.1", "known_error": "Our tests don't cover masses that fail their checks, or that are from a gap under 0.1 eV."}, "notes": ["Carrier masses, by BoltzTraP2 on the DFT code's bands in r²SCAN+rVV10 without spin–orbit coupling, whose gap is 0.10 eV. They are averaged over the carriers in all of a band edge's valleys at 300 K, with one relaxation time. The figures in these notes are only a guide, and aren't given as values.", "The remaining notes are on the crystal's structure and ground state.", "Without a U, the gap in r²SCAN+rVV10 of a compound with moments on an open d shell can be several times too narrow.", "The magnetic orders were compared without spin–orbit coupling, which is strong on Re, and can change which is lowest.", "r²SCAN+rVV10 can choose the wrong magnetic order, or give one to a crystal that really has none."], "caution": "Some of these results are doubtful; see the notes after them.", "values": {"electron_mass_mₑ": null, "hole_mass_mₑ": null}, "structure": {"cell": {"a": 6.735, "b": 6.456, "c": 8.197, "alpha": 75.45, "beta": 85.51, "gamma": 83.62}, "sites": [["K", "1a", 0, 0, 0], ["Ag", "2i", 0.4795, 0.5014, 0.7627], ["Re", "1g", 0, 0.5, 0.5], ["Br", "2i", 0.0334, 0.5546, 0.7886], ["Br", "2i", 0.1657, 0.8343, 0.3729], ["Br", "2i", 0.3357, 0.2792, 0.5262], ["Br", "2i", 0.5018, 0.7887, 0.9443]], "relaxed_in": "r²SCAN+rVV10", "starting_structure": "a calculated one from the Alexandria database"}, "ground_state": {"method": "r²SCAN+rVV10", "program": "dft", "energy_above_hull_meV_per_atom": 45, "magnetic_order": "antiferromagnetic"}, "notes_on_the_results": {"notes": ["Electrons: 0.60 mₑ at 11° from [011], 4.27 at 17° from [1−11] and 6.29 at 2° from [11−1], with a harmonic mean of 1.46. Their density-of-states mass, with all bands and valleys, is 2.27 mₑ. At the edge's own wavevector, the next band of its spin lies 1.42 eV higher. Among the states within 0.1 eV of the edge, that vertical distance falls to about 1.27 eV.", "Holes: 1.64 mₑ at 5° from [111], 3.40 at 22° from [1−10] and 10.3 at 8° from [01−1], with a harmonic mean of 3.00. Their density-of-states mass, with all bands and valleys, is 4.65 mₑ. At the edge's own wavevector, the next band of its spin lies 0.14 eV lower. Among the states within 0.1 eV of the edge, that vertical distance falls to zero.", "The magnetic cell is twice as large as the crystal's primitive cell. That folds the bands, so the next band can be the same one, brought from another wavevector.", "With a gap under 0.1 eV the masses are unsure, since a slight error in the levels could close it, or change a light mass greatly.", "The remaining notes are on the crystal's structure and ground state.", "The crystal's relaxation moved far from the starting structure.", "Against the structure on which the magnetic orders were first compared, the lowest one's relaxation strains the crystal by up to 1.2% and shifts atoms by up to 0.11 Å."]}, "run_times": {"this_property": ["r²SCAN+rVV10 single point with band energies, 8 runs (24 atoms, 160 k-points, spin-polarised): from 47 s (bands at 78 k-points) to 6.0 min (bands at 160 k-points) on 16 vCPUs, summing to 21 min.", "BoltzTraP2, band interpolation and Boltzmann transport (24 atoms, 12 bands, 634 irreducible k-points): 32 s on 4 vCPUs (AMD EPYC).", "Together these used 5.5 vCPU-hours."]}}